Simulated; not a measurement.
{"formula": "ScV2Ga4", "space_group": "I4/mmm", "property": "Raman spectrum", "method": {"name": "harmonic modes at Γ, from force constants by displacements in r²SCAN", "program": "The DFT code, with our own scripts for the modes and their symmetries", "known_error": "In our tests on 8 metals, half of 23 measured Raman lines were met within 2.1%, but three were 13 to 15% off."}, "notes": ["The lines' areas aren't calculated.", "Scattering by magnons is left out.", "The k-points can move a metal's low modes far: in our tests a denser mesh raised one by half in one metal, and made a large imaginary one real in another."], "caution": "Some of these results are doubtful; see the notes after them.", "structure": {"cell": {"a": 6.468, "c": 5.24}, "sites": [["Sc", "2a", 0, 0, 0], ["V", "4d", 0, 0.5, 0.25], ["Ga", "8h", 0.301, 0.301, 0]], "relaxed_in": "r²SCAN", "starting_structure": "a calculated one from the Materials Project"}, "values": {"lines_allowed_by_symmetry": 6, "strongest_line_cm-1": null, "strongest_line_percent_of_area": null, "strongest_line_efficiency_1e-9_per_cm_per_sr": null, "total_efficiency_1e-9_per_cm_per_sr": null, "lines": [{"frequency_cm-1": 137, "symmetry": "B2g", "kinetic_energy_and_motion": "Ga 100%"}, {"frequency_cm-1": 142, "symmetry": "Eg", "kinetic_energy_and_motion": "Ga 89%"}, {"frequency_cm-1": 196, "symmetry": "B1g", "kinetic_energy_and_motion": "Ga 61%, V 39%"}, {"frequency_cm-1": 206, "symmetry": "A1g", "kinetic_energy_and_motion": "Ga 100%"}, {"frequency_cm-1": 279, "symmetry": "Eg", "kinetic_energy_and_motion": "V 89%"}, {"frequency_cm-1": 297, "symmetry": "B1g", "kinetic_energy_and_motion": "V 61%, Ga 39%"}], "optical_modes_by_where_symmetry_allows_them": {"Raman": "A1g + 2B1g + B2g + 2Eg", "infrared": "2A2u + 3Eu", "neither Raman nor infrared": "A2g + B1u"}}, "ground_state": {"method": "r²SCAN", "program": "dft", "energy_above_hull_meV_per_atom": 0, "magnetic_order": "antiferromagnetic"}, "notes_on_the_results": {"notes": ["In r²SCAN the crystal has no gap, so any laser would be in resonance.", "A separate calculation of its harmonic spectrum, by frozen waves, found no imaginary mode at its own wavevectors.", "The remaining notes are on the crystal's structure and ground state.", "Only some starts reach its moments, and DFT often gives such a metal moments that the real one lacks, so this one's may not be real."]}, "run_times": {"this_property": ["r²SCAN finite-difference Γ-point phonons with their ground state (14 atoms, 384 k-points, spin-polarised): 9.7 min on 16 vCPUs (AMD EPYC)."]}}